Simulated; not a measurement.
{"formula": "Ba3Ge6O9N4", "space_group": "P3", "property": "Seebeck coefficient against doping and temperature", "of": {"carriers": "holes"}, "method": {"name": "Boltzmann equation at a constant relaxation time, on r²SCAN's bands with spin–orbit coupling", "program": "The DFT code and BoltzTraP2 26.3.1", "known_error": "In our only tests with gaps over 1 eV in r²SCAN, on three oxides and TiCoSb, whose gaps reach 2.2 eV, it fell short of all 14 measured coefficients, typically by a third."}, "notes": ["BoltzTraP2 interpolated the bands from 46 k-points that symmetry leaves distinct, and misses further points near the edges by about 1 meV.", "Each mass is that of one parabolic band with as many holes and the same conductivity or Seebeck coefficient.", "The values without an axis are for grains of all orientations side by side.", "While one sign of carrier conducts, the coefficient depends on how the relaxation time changes with energy, and not on its length. The second set of values has scattering in proportion to the density of states, which in doped crystals missed measurements by more, nearly always falling short, and sometimes had the wrong sign.", "Doping only moves the Fermi level in the static crystal's bands, which is crude at 10²¹ per cm³. Phonon drag and polarons are left out, and whether the crystal can be so doped or so heated isn't calculated.", "The remaining notes are on the crystal's structure and ground state.", "The gap in r²SCAN is typically 20 to 30% too narrow, by our tests."], "caution": "Some of these results are doubtful; see the notes after them.", "structure": {"cell": {"a": 7.54, "c": 6.974}, "sites": [["Ba", "1a", 0, 0, 0], ["Ba", "1b", "1/3", "2/3", 0.1364], ["Ba", "1c", "2/3", "1/3", 0.1728], ["Ge", "3d", 0.037, 0.7818, 0.4745], ["Ge", "3d", 0.4456, 0.0672, 0.6996], ["O", "3d", 0.0043, 0.3745, 0.9327], ["O", "3d", 0.1165, 0.42, 0.5178], ["O", "3d", 0.2935, 0.2886, 0.2378], ["N", "1a", 0, 0, 0.5334], ["N", "3d", 0.4197, 0.2936, 0.6432]], "relaxed_in": "r²SCAN", "starting_structure": "a guess, made by putting other elements into another crystal's structure, and relaxing or resizing it with learned potentials"}, "values": {"net_doping_per_cm3": [1e+18, 1e+19, 1e+20, 1e+21], "seebeck_coefficient_microvolt_per_K": {"300 K": [765, 566, 367, 165], "600 K": [792, 594, 395, 192], "900 K": [806, 608, 409, 206]}, "seebeck_coefficient_with_scattering_by_density_of_states_microvolt_per_K": {"300 K": [754, 556, 358, 161], "600 K": [800, 601, 403, 202], "900 K": [836, 638, 440, 242]}, "seebeck_coefficient_by_axis_microvolt_per_K": {"a": {"300 K": [768, 570, 371, 166], "600 K": [790, 591, 392, 188], "900 K": [801, 603, 404, 200]}, "c": {"300 K": [756, 557, 359, 161], "600 K": [799, 600, 402, 201], "900 K": [818, 620, 421, 220]}}, "conductivity_over_relaxation_time_1e18_per_ohm_m_s": {"300 K": [0.0023, 0.023, 0.23, 2.0], "600 K": [0.0014, 0.014, 0.14, 1.2], "900 K": [0.00098, 0.0098, 0.097, 0.89]}, "conductivity_over_relaxation_time_by_axis_1e18_per_ohm_m_s": {"a": {"300 K": [0.0025, 0.025, 0.24, 2.2], "600 K": [0.0015, 0.015, 0.15, 1.3], "900 K": [0.001, 0.01, 0.1, 0.94]}, "c": {"300 K": [0.0019, 0.019, 0.19, 1.6], "600 K": [0.0012, 0.012, 0.12, 1.1], "900 K": [0.00086, 0.0086, 0.085, 0.79]}}, "fermi_level_below_the_valence_band_top_eV": {"300 K": [-0.19, -0.13, -0.07, 0.0], "600 K": [-0.41, -0.3, -0.18, -0.05], "900 K": [-0.65, -0.47, -0.29, -0.11]}, "conductivity_mass_in_electron_masses": {"300 K": [12, 12, 12, 14], "600 K": [20, 20, 21, 23], "900 K": [29, 29, 29, 32]}, "seebeck_mass_in_electron_masses": {"300 K": [8.2, 8.2, 8.1, 7.0], "600 K": [5.1, 5.0, 5.0, 4.5], "900 K": [3.8, 3.8, 3.7, 3.4]}, "highest_power_factor_over_relaxation_time_1e10_W_per_m_K2_s": {"300 K": 5.7, "600 K": 4.6, "900 K": 3.8}, "doping_at_that_power_factor_per_cm3": {"300 K": 7e+20, "600 K": 9e+20, "900 K": 1e+21}, "seebeck_coefficient_at_that_power_factor_microvolt_per_K": {"300 K": 192, "600 K": 202, "900 K": 206}, "gap_of_these_bands_eV": 3.73}, "ground_state": {"method": "r²SCAN", "program": "dft", "energy_above_hull_meV_per_atom": 1, "magnetic_order": "none"}, "notes_on_the_results": {"notes": ["The holes are so heavy that they may hop rather than move in bands, which the calculation assumes.", "The bands have a gap of 3.73 eV, against a gap of 3.73 eV without spin–orbit coupling.", "Within 0.3 eV of their top, the valence bands have maxima at M (one valley), at a point near k = (0.33, 0.33, 0.27) (2 valleys, in one spin–orbit branch, 0.04 eV lower), at a point near k = (0.33, 0.33, 0.25) (2 valleys, in one spin–orbit branch, 0.06 eV lower) and at A (one valley, 0.29 eV lower). Here k is in the reciprocal axes of the conventional cell. Valleys with a barrier of under 15 meV between them count as one. Where the coupling parts the spins, a valley that is named for a point may lie beside it.", "The highest power factor is sought among the dopings of 10¹⁷ to 10²¹ per cm³ that give the coefficient the carriers' own sign, and leave the Fermi level within 0.5 eV of the gap. At 900 K it is still rising at one of those limits."]}, "run_times": {"this_property": ["r²SCAN+SOC single point with band energies, 3 runs (22 atoms, 36 k-points): from 16 s (bands at 9 k-points) to 33 s (bands at 49 k-points) on 16 vCPUs (AMD EPYC), summing to 71 s.", "BoltzTraP2, band interpolation and Boltzmann transport (22 atoms, 28 bands, 46 irreducible k-points): 7 s on 4 vCPUs (Intel Xeon).", "BoltzTraP2, band interpolation and search for valleys (22 atoms, 28 bands, 46 irreducible k-points): 2 s on 4 vCPUs (Intel Xeon).", "Together these used 20 vCPU-minutes."]}}